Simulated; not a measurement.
{"formula": "La6IO12", "space_group": "R-3", "property": "orbital make-up of the electronic states", "method": {"name": "r²SCAN, with Löwdin's projections of the states", "program": "our DFT code", "known_error": "In our tests on 61 crystals, our DFT code and VASP agreed within 0.05 eV on a centre and 1 point on a share nine times in ten, but another choice of orbitals often changes a share by 10 to 60% of itself, and typically moves a centre by 0.1 eV, or by 0.3 for an early metal's d and 0.7 for a metal's p."}, "notes": ["Our DFT code projects the states on free atoms' orbitals, made orthogonal by Löwdin's method, and our own script averages over energy, so counts and shares are approximate.", "A shell's centre is the mean energy of the middle 80% of its filled states, over all its element's atoms, and its marks are the means around their 10% and 90% points. Its count includes its share of the bonds, so a formally empty shell has one too.", "What a shell has below the lowest energy that is counted, as in the 2s bands of N, O and F, is left out, so its count can be short.", "Energies are from the valence-band top, and states are counted down to −12 eV. A shell may have gaps between its marks, so its centre is a mean and needn't be a level. Weight in a distant band can pull a mark far out, and the centre too.", "The shares of the highest filled and the lowest empty state are means over any states that are degenerate with them. Those within 0.3 eV can differ, since a flatter band nearby can outweigh that state.", "The rest of the states lies in shells that aren't named, such as most elements' outer s, or in no orbital, as between the atoms. Most metals' empty p shells aren't projected on, so their neighbours' counts and shares take in part of that weight.", "The d shell of La is wide enough to take in part of the neighbours' states, so its weight in the filled states can be too high.", "The f shell of La is empty in the free atom, so its count is mixed in from other states, and its weight in the filled states depends much on the projection.", "r²SCAN puts the empty f levels of La too low, so their share of the lowest empty states can be too high.", "These states are calculated without spin–orbit coupling, which would split I 5p.", "The remaining notes are on the crystal's structure and ground state.", "r²SCAN can choose the wrong magnetic order, or give one to a crystal that really has none."], "caution": "The crystal's structure or ground state is in some doubt; see the notes after the results.", "structure": {"cell": {"a": 10.397, "c": 9.988}, "sites": [["La", "18f", 0.0452, 0.2537, 0.6474], ["I", "3a", 0, 0, 0], ["O", "18f", 0.0359, 0.2271, 0.4044], ["O", "18f", 0.0428, 0.1826, 0.8921]], "relaxed_in": "r²SCAN", "starting_structure": "a calculated one from the Alexandria database"}, "values": {"filled_shells": {"La 5d": {"electrons_per_atom": 1.1, "centre_eV": -3.35, "lower_mark_eV": -4.4, "upper_mark_eV": -2.3}, "La 4f": {"electrons_per_atom": 0.2, "centre_eV": -2.42, "lower_mark_eV": -3.6, "upper_mark_eV": -1.7}, "I 5p": {"electrons_per_atom": 1.9, "centre_eV": -7.0, "lower_mark_eV": -7.2, "upper_mark_eV": -6.8}, "O 2p": {"electrons_per_atom": 4.8, "centre_eV": -2.99, "lower_mark_eV": -4.8, "upper_mark_eV": -1.9}}, "shares_within_0.3_eV_of_the_valence_band_top_percent": {"O 2p": 65, "La 5d": 5, "La 4f": 3, "the rest": 26}, "shares_within_0.3_eV_of_the_conduction_band_bottom_percent": {"O 2p": 64, "La 5d": 6, "La 4f": 4, "the rest": 26}, "shares_of_the_highest_filled_state_percent": {"O 2p": 66, "La 5d": 5, "La 4f": 3, "the rest": 26}, "shares_of_the_lowest_empty_state_percent": {"O 2p": 63, "La 5d": 7, "La 4f": 4, "the rest": 26}}, "ground_state": {"method": "r²SCAN", "program": "our DFT code", "energy_above_hull_meV_per_atom": 33, "magnetic_order": "antiferromagnetic"}, "notes_on_the_results": {"notes": ["The remaining notes are on the crystal's structure and ground state.", "Each spin is spread over several atoms or lies between them. The spin density's absolute value adds up to 1.00 μB per formula unit, and the moments within atomic spheres, without their signs, to 0.76. The state that counts as parallel spins has a net moment of 0.99 μB per formula unit.", "Where a spin is spread over several atoms, as here, the gap in r²SCAN was typically about half of HSE06's in our tests."]}, "run_times": {"this_property": ["Our DFT code, r²SCAN single point with density of states (38 atoms, 4×4×4 k-mesh, 7×7×7 k-mesh for the density of states, spin-polarised): 4.0 min on 16 vCPUs (Intel Xeon)."]}}